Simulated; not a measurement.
{"formula": "MgP2", "space_group": "P4_32_12", "property": "Seebeck coefficient against doping and temperature", "of": {"carriers": "holes"}, "method": {"name": "Boltzmann equation at a constant relaxation time, on HSE06's bands with spin–orbit coupling, as our own script fitted them to its levels and r²SCAN's", "program": "The DFT code and BoltzTraP2 26.3.1", "known_error": "In our only tests with gaps over 1 eV in r²SCAN, on three oxides and TiCoSb, whose gaps reach 2.2 eV, it fell short of all 14 measured coefficients, typically by a third."}, "notes": ["BoltzTraP2 interpolated the bands from 134 k-points that symmetry leaves distinct, and misses further points near the edges by about 4 meV.", "Each mass is that of one parabolic band with as many holes and the same conductivity or Seebeck coefficient.", "The values without an axis are for grains of all orientations side by side.", "While one sign of carrier conducts, the coefficient depends on how the relaxation time changes with energy, and not on its length. The second set of values has scattering in proportion to the density of states, which in doped crystals missed measurements by more, nearly always falling short, and sometimes had the wrong sign.", "Doping only moves the Fermi level in the static crystal's bands, which is crude at 10²¹ per cm³. Phonon drag and polarons are left out, and whether the crystal can be so doped or so heated isn't calculated.", "The remaining notes are on the crystal's structure and ground state.", "The gap in r²SCAN is typically 20 to 30% too narrow, by our tests."], "caution": "Some of these results are doubtful; see the notes after them.", "values": {"net_doping_per_cm3": [1e+18, 1e+19, 1e+20, 1e+21], "seebeck_coefficient_microvolt_per_K": {"300 K": [645, 448, 257, 97], "600 K": [735, 536, 339, 151], "900 K": [777, 578, 380, 186]}, "seebeck_coefficient_with_scattering_by_density_of_states_microvolt_per_K": {"300 K": [547, 351, 168, 51], "600 K": [668, 470, 275, 107], "900 K": [730, 532, 336, 153]}, "seebeck_coefficient_by_axis_microvolt_per_K": {"a": {"300 K": [645, 448, 259, 105], "600 K": [736, 538, 341, 150], "900 K": [773, 574, 376, 180]}, "c": {"300 K": [646, 448, 255, 85], "600 K": [732, 534, 337, 152], "900 K": [783, 585, 387, 197]}}, "conductivity_over_relaxation_time_1e18_per_ohm_m_s": {"300 K": [0.019, 0.19, 1.9, 14], "600 K": [0.013, 0.13, 1.3, 11], "900 K": [0.01, 0.1, 1.0, 9.0]}, "conductivity_over_relaxation_time_by_axis_1e18_per_ohm_m_s": {"a": {"300 K": [0.018, 0.18, 1.7, 13], "600 K": [0.012, 0.12, 1.2, 10], "900 K": [0.0093, 0.093, 0.92, 8.2]}, "c": {"300 K": [0.023, 0.23, 2.2, 16], "600 K": [0.015, 0.15, 1.5, 13], "900 K": [0.012, 0.12, 1.2, 11]}}, "fermi_level_below_the_valence_band_top_eV": {"300 K": [-0.12, -0.06, 0.0, 0.09], "600 K": [-0.32, -0.2, -0.08, 0.06], "900 K": [-0.54, -0.36, -0.18, 0.02]}, "conductivity_mass_in_electron_masses": {"300 K": [1.4, 1.5, 1.5, 2.0], "600 K": [2.1, 2.1, 2.2, 2.6], "900 K": [2.8, 2.8, 2.8, 3.1]}, "seebeck_mass_in_electron_masses": {"300 K": [3.2, 3.3, 3.3, 3.5], "600 K": [3.2, 3.2, 3.2, 3.1], "900 K": [3.0, 3.0, 3.0, 2.8]}, "highest_power_factor_over_relaxation_time_1e10_W_per_m_K2_s": {"300 K": 16, "600 K": 26, "900 K": 31}, "doping_at_that_power_factor_per_cm3": {"300 K": 4e+20, "600 K": 7e+20, "900 K": 1e+21}, "seebeck_coefficient_at_that_power_factor_microvolt_per_K": {"300 K": 158, "600 K": 181, "900 K": 186}, "gap_of_these_bands_eV": 2.14}, "structure": {"cell": {"a": 5.31, "c": 19.639}, "sites": [["Mg", "8b", 0.1256, 0.3535, 0.1991], ["P", "8b", 0.0191, 0.0225, 0.6272], ["P", "8b", 0.196, 0.7199, 0.436]], "relaxed_in": "r²SCAN", "starting_structure": "a guess, made by putting other elements into another crystal's structure, and relaxing or resizing it with learned potentials"}, "ground_state": {"method": "r²SCAN", "program": "dft", "energy_above_hull_meV_per_atom": 60, "magnetic_order": "none"}, "notes_on_the_results": {"notes": ["The bands are r²SCAN's, corrected by a fit to HSE06's own levels at 36 k-points. Near the edges the fit misses a point that is left out of it by about 3 meV, on average.", "The bands have a gap of 2.14 eV, against a gap of 1.65 eV in r²SCAN with spin–orbit coupling.", "Within 0.3 eV of their top, the valence bands have maxima at a point near k = (0.24, 0.24, 0) (4 valleys, in one spin–orbit branch), at a point near k = (0.24, 0.24, 0) (4 valleys, in one spin–orbit branch, 0.01 eV lower), at Γ (one valley, 0.15 eV lower), at X (2 valleys, 0.21 eV lower) and further off at other points. Here k is in the reciprocal axes of the conventional cell. Valleys with a barrier of under 15 meV between them count as one. Where the coupling parts the spins, a valley that is named for a point may lie beside it.", "The highest power factor is sought among the dopings of 10¹⁷ to 10²¹ per cm³ that give the coefficient the carriers' own sign, and leave the Fermi level within 0.5 eV of the gap. At 900 K it is still rising at one of those limits."]}, "run_times": {"this_property": ["r²SCAN+SOC single point with band energies, 6 runs (24 atoms, 18 k-points): from 16 s (bands at 5 k-points) to 1.7 min (bands at 78 k-points) on 16 vCPUs (AMD EPYC), summing to 4.5 min.", "Gaussian-process model of a hybrid's correction to the bands, 3 runs: 1 to 2 s each on 4 vCPUs (AMD EPYC), summing to 5 s.", "HSE06+SOC single point with band energies, 5 runs (24 atoms, 16 k-points, bands at 6 k-points, light settings): 2.4 to 3.2 min each on 32 vCPUs (AMD EPYC), summing to 14 min.", "BoltzTraP2, band interpolation and Boltzmann transport (24 atoms, 42 bands, 134 irreducible k-points): 5 s on 4 vCPUs (AMD EPYC).", "BoltzTraP2, band interpolation and search for valleys (24 atoms, 42 bands, 134 irreducible k-points): 3 s on 4 vCPUs (AMD EPYC).", "Together these used 8.9 vCPU-hours."]}}